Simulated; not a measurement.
{"material": "amorphous Al₀.₆Si₀.₄O₁.₇ on InAs", "family": "amorphous insulators on silicon, germanium and other cubic channels", "design": {"channel": "InAs", "host": "Al", "guest": "Si", "share": 0.4, "nitrogen": 0}, "what": "one cell of amorphous Al₀.₆Si₀.₄O₁.₇", "formula": "Al26O73Si17", "method": "Quenched from the melt with the learned potential PET-MAD, which also gave the vibrations, and relaxed with its cell in r²SCAN (our DFT code). The gap with vibrations is from one snapshot, so its difference from the gap at rest is noisy. A gap is at Γ. It passes over one filled level for every 20 anions, and up to as many empty ones that are spread over fewer than ten atoms. The optical permittivity is from r²SCAN in VASP.", "check_against_measurements": {"summary": "This method failed its check, against internal photoemission from one group on 12 channels and photoemission from seven groups on silicon. Between channels, a change in the insulator's conduction edge over the channel's valence edge was 0.68 eV off (root mean square), where 0.5 was allowed and predicting no change gives 0.70. A change of insulator was 0.69 eV off for electrons, against 0.64, and 0.87 for holes, against 0.92. Without silica, both were about twice as far off as predicting no change. Against internal photoemission, the conduction edges of insulators other than silica lay 0.5 eV too low on silicon, on average, and 0.5 eV too high on germanium. Barriers for holes were 0.7 eV too high on average, and Al₂O₃'s and HfO₂'s on silicon 0.9 to 2.3 eV too high. Nine of the alloy channels weren't compared, SiGe among them. The channel's gap, which the barrier for electrons subtracts, is unchecked, as are the density, the permittivity and the bonds.", "properties": {}}, "caveats": ["By our own rule, a cell is partly crystallised if its cations' strongest Bragg peak is over half a perfect crystal's. Glassy ones have 0.15 to 0.4 of it, and some lie between.", "The hybrid's gaps of these glasses can miss those of real films by about 2 eV either way. Silica's is 9.9 eV against a measured 8.9 (Afanas'ev and Stesmans, 2000)."], "quench_ps": 13.8, "partly_crystallised": false, "density_g_cm3": 2.517, "optical_permittivity_zz": 2.374, "gap_ev": {"r2scan": 4.791, "hse06": 5.903, "dielectric_dependent_pbe0": 8.409, "dielectric_dependent_pbe0_with_vibrations": 8.088}, "cations": {"Al": {"anions_around": 4.192, "median_bond_angstrom": 1.792}, "Si": {"anions_around": 4.0, "median_bond_angstrom": 1.613}}, "largest_force_left_ev_angstrom": 0.032, "structure_from_learned_potential": {"lattice_angstrom": [[11.629, 0.0, 0.0], [0.0, 11.629, 0.0], [0.0, 0.0, 11.629]], "sites_fractional": [["O", 0.1148, 0.052, 0.1271], ["Al", 0.4734, 0.3662, 0.2246], ["O", 0.4308, 0.2607, 0.9674], ["O", 0.6558, 0.1383, 0.6825], ["Al", 0.0564, 0.2648, 0.93], ["O", 0.8682, 0.007, 0.1023], ["Si", 0.9424, 0.8797, 0.3896], ["Si", 0.1067, 0.6533, 0.7826], ["Si", 0.698, 0.4715, 0.5937], ["O", 0.2873, 0.34, 0.7643], ["O", 0.0211, 0.409, 0.9057], ["Al", 0.3051, 0.5923, 0.9002], ["O", 0.0487, 0.4189, 0.172], ["Si", 0.4576, 0.1701, 0.0682], ["O", 0.894, 0.0919, 0.6144], ["Si", 0.0661, 0.5549, 0.2053], ["Al", 0.2044, 0.9603, 0.3733], ["Al", 0.9093, 0.9413, 0.6501], ["O", 0.6233, 0.9829, 0.2394], ["Si", 0.147, 0.5498, 0.4549], ["O", 0.124, 0.7544, 0.6965], ["O", 0.7183, 0.3362, 0.6335], ["O", 0.5393, 0.0694, 0.0214], ["O", 0.225, 0.5756, 0.7632], ["O", 0.7075, 0.9136, 0.9689], ["Si", 0.3782, 0.8412, 0.998], ["O", 0.6467, 0.0188, 0.5072], ["O", 0.0576, 0.9458, 0.3482], ["Si", 0.8313, 0.8878, 0.0443], ["O", 0.8229, 0.5161, 0.5558], ["O", 0.616, 0.474, 0.4811], ["Si", 0.2943, 0.1327, 0.5387], ["O", 0.9654, 0.8544, 0.5309], ["O", 0.2608, 0.0948, 0.41], ["O", 0.3065, 0.4661, 0.9812], ["O", 0.148, 0.7722, 0.1331], ["O", 0.2431, 0.6323, 0.5174], ["Al", 0.8488, 0.6985, 0.2163], ["Si", 0.2448, 0.0155, 0.1227], ["O", 0.3338, 0.1185, 0.1119], ["O", 0.9476, 0.2012, 0.2521], ["Al", 0.579, 0.592, 0.8174], ["Al", 0.0449, 0.7396, 0.029], ["O", 0.9372, 0.8263, 0.9789], ["Al", 0.9254, 0.323, 0.1512], ["Al", 0.1109, 0.8571, 0.5941], ["Si", 0.718, 0.4174, 0.9247], ["O", 0.4749, 0.8604, 0.1039], ["O", 0.8323, 0.9606, 0.3804], ["O", 0.6127, 0.5052, 0.9328], ["O", 0.9351, 0.3374, 0.4654], ["Al", 0.5472, 0.0343, 0.621], ["O", 0.4546, 0.6386, 0.4396], ["O", 0.1804, 0.1424, 0.6139], ["Al", 0.0537, 0.1172, 0.6866], ["Al", 0.8623, 0.2616, 0.3616], ["O", 0.976, 0.635, 0.1325], ["O", 0.815, 0.4746, 0.8445], ["O", 0.9856, 0.5907, 0.7719], ["O", 0.4048, 0.4818, 0.5886], ["Al", 0.3129, 0.3259, 0.9075], ["Al", 0.4797, 0.8001, 0.7484], ["O", 0.2718, 0.9252, 0.0189], ["Al", 0.6049, 0.959, 0.0929], ["Al", 0.3791, 0.3407, 0.6513], ["O", 0.4256, 0.6069, 0.8035], ["O", 0.3389, 0.2694, 0.5161], ["O", 0.4071, 0.8451, 0.8681], ["O", 0.9563, 0.3851, 0.6864], ["O", 0.3957, 0.7474, 0.6332], ["O", 0.8094, 0.3611, 0.2532], ["Si", 0.4832, 0.5104, 0.4674], ["O", 0.771, 0.5755, 0.2238], ["Al", 0.2219, 0.4019, 0.1005], ["Al", 0.3042, 0.3427, 0.3799], ["O", 0.4053, 0.0725, 0.5976], ["O", 0.9183, 0.7585, 0.33], ["O", 0.8071, 0.8918, 0.7386], ["O", 0.0564, 0.9654, 0.6873], ["O", 0.1986, 0.5597, 0.1457], ["Al", 0.3599, 0.7588, 0.4792], ["O", 0.7776, 0.7995, 0.136], ["Al", 0.9764, 0.1013, 0.1377], ["Al", 0.3348, 0.6061, 0.657], ["O", 0.7542, 0.1728, 0.4136], ["Al", 0.6848, 0.8746, 0.8142], ["O", 0.0423, 0.1753, 0.8179], ["Al", 0.7558, 0.1244, 0.56], ["O", 0.1913, 0.2891, 0.0003], ["O", 0.5646, 0.9254, 0.7229], ["O", 0.3451, 0.7179, 0.243], ["O", 0.3119, 0.3571, 0.2191], ["Si", 0.9467, 0.4605, 0.8039], ["O", 0.4326, 0.8646, 0.4003], ["O", 0.0895, 0.5977, 0.3336], ["Si", 0.6382, 0.2709, 0.7305], ["O", 0.2231, 0.8609, 0.4913], ["O", 0.5116, 0.2315, 0.1812], ["O", 0.0417, 0.5327, 0.5418], ["O", 0.1313, 0.6766, 0.92], ["Si", 0.2574, 0.6915, 0.1442], ["O", 0.7744, 0.4042, 0.0564], ["O", 0.1948, 0.4265, 0.4207], ["Al", 0.4142, 0.855, 0.2564], ["O", 0.4418, 0.4115, 0.3725], ["O", 0.6837, 0.2963, 0.8604], ["Al", 0.6994, 0.0224, 0.3612], ["O", 0.5085, 0.3009, 0.7081], ["O", 0.6092, 0.7401, 0.8144], ["O", 0.3344, 0.7008, 0.0199], ["Si", 0.9398, 0.4389, 0.5581], ["O", 0.5892, 0.4507, 0.193], ["O", 0.6331, 0.541, 0.6905], ["Si", 0.7245, 0.4547, 0.185], ["O", 0.962, 0.2258, 0.0431], ["O", 0.2839, 0.9428, 0.2401]]}, "structure_after_r2scan": {"lattice_angstrom": [[11.327, -0.254, -0.444], [-0.254, 12.121, -0.059], [-0.444, -0.059, 11.298]], "sites_fractional": [["O", 0.121, 0.0574, 0.1298], ["Al", 0.4748, 0.3588, 0.2279], ["O", 0.4457, 0.2761, 0.997], ["O", 0.6743, 0.1716, 0.6616], ["Al", 0.0619, 0.2621, 0.9262], ["O", 0.8663, 0.0094, 0.1272], ["Si", 0.9377, 0.87, 0.3859], ["Si", 0.1043, 0.654, 0.7817], ["Si", 0.6874, 0.5082, 0.5848], ["O", 0.2972, 0.3668, 0.7752], ["O", 0.0411, 0.4015, 0.896], ["Al", 0.3367, 0.5827, 0.9097], ["O", 0.0543, 0.424, 0.1575], ["Si", 0.4697, 0.1733, 0.0844], ["O", 0.9104, 0.0827, 0.6056], ["Si", 0.0675, 0.5548, 0.2049], ["Al", 0.2029, 0.955, 0.3662], ["Al", 0.9172, 0.9402, 0.6486], ["O", 0.5858, 0.9518, 0.2425], ["Si", 0.1267, 0.5094, 0.462], ["O", 0.1214, 0.7537, 0.6972], ["O", 0.6533, 0.378, 0.6082], ["O", 0.5714, 0.0969, 0.0421], ["O", 0.2328, 0.5952, 0.7888], ["O", 0.7065, 0.9217, 0.9764], ["Si", 0.3524, 0.8428, 0.9737], ["O", 0.6619, 0.0168, 0.5189], ["O", 0.0489, 0.9464, 0.3462], ["Si", 0.8308, 0.8922, 0.0639], ["O", 0.8146, 0.5008, 0.5303], ["O", 0.5988, 0.5582, 0.4819], ["Si", 0.3021, 0.1357, 0.5395], ["O", 0.9636, 0.8518, 0.5318], ["O", 0.2532, 0.0867, 0.4125], ["O", 0.3211, 0.4703, 0.0013], ["O", 0.1525, 0.7675, 0.1447], ["O", 0.2007, 0.5874, 0.5571], ["Al", 0.8503, 0.69, 0.2143], ["Si", 0.2465, 0.0092, 0.1135], ["O", 0.3464, 0.0991, 0.0848], ["O", 0.9544, 0.2097, 0.2519], ["Al", 0.599, 0.6126, 0.8197], ["Al", 0.0348, 0.7438, 0.0358], ["O", 0.9367, 0.8432, 0.9975], ["Al", 0.9266, 0.3244, 0.1437], ["Al", 0.1171, 0.8528, 0.5948], ["Si", 0.7379, 0.44, 0.9231], ["O", 0.4659, 0.8764, 0.0642], ["O", 0.8124, 0.9235, 0.3703], ["O", 0.6386, 0.527, 0.9383], ["O", 0.8529, 0.2795, 0.498], ["Al", 0.5641, 0.0482, 0.6252], ["O", 0.3845, 0.6309, 0.4244], ["O", 0.1978, 0.15, 0.6242], ["Al", 0.0686, 0.1089, 0.6852], ["Al", 0.8444, 0.2402, 0.3452], ["O", 0.9729, 0.6321, 0.1301], ["O", 0.8486, 0.5057, 0.8734], ["O", 0.0059, 0.5626, 0.7301], ["O", 0.4075, 0.4846, 0.5929], ["Al", 0.3255, 0.3352, 0.9221], ["Al", 0.4765, 0.8171, 0.7435], ["O", 0.2438, 0.9156, 0.0065], ["Al", 0.595, 0.9638, 0.0814], ["Al", 0.3793, 0.3473, 0.6572], ["O", 0.4433, 0.5939, 0.8058], ["O", 0.3429, 0.2696, 0.515], ["O", 0.3706, 0.8427, 0.8381], ["O", 0.9036, 0.3709, 0.6998], ["O", 0.3978, 0.7359, 0.6303], ["O", 0.8169, 0.36, 0.2606], ["Si", 0.4592, 0.5286, 0.4639], ["O", 0.7731, 0.5684, 0.2265], ["Al", 0.2185, 0.4092, 0.1042], ["Al", 0.311, 0.3399, 0.3772], ["O", 0.4187, 0.0777, 0.5936], ["O", 0.9346, 0.7494, 0.3296], ["O", 0.8171, 0.8989, 0.7439], ["O", 0.0758, 0.9638, 0.6855], ["O", 0.2073, 0.5684, 0.1614], ["Al", 0.363, 0.7678, 0.4769], ["O", 0.7763, 0.7942, 0.1408], ["Al", 0.9821, 0.1081, 0.14], ["Al", 0.3274, 0.5992, 0.6645], ["O", 0.7466, 0.1353, 0.3765], ["Al", 0.6944, 0.8848, 0.8178], ["O", 0.0508, 0.1689, 0.816], ["Al", 0.7757, 0.1376, 0.544], ["O", 0.2013, 0.2926, 0.0041], ["O", 0.5681, 0.942, 0.7321], ["O", 0.378, 0.74, 0.2267], ["O", 0.3131, 0.3503, 0.2178], ["Si", 0.9546, 0.4599, 0.8025], ["O", 0.4513, 0.8661, 0.4148], ["O", 0.066, 0.5728, 0.3443], ["Si", 0.6333, 0.2917, 0.7143], ["O", 0.2244, 0.8494, 0.4834], ["O", 0.5039, 0.2211, 0.2187], ["O", 0.0239, 0.4327, 0.5148], ["O", 0.0833, 0.6796, 0.9165], ["Si", 0.2673, 0.6974, 0.145], ["O", 0.7886, 0.4013, 0.0602], ["O", 0.2016, 0.4202, 0.4018], ["Al", 0.4414, 0.8754, 0.2617], ["O", 0.4517, 0.4166, 0.3783], ["O", 0.7016, 0.3308, 0.8412], ["Al", 0.6869, 0.9954, 0.3663], ["O", 0.4955, 0.2785, 0.7245], ["O", 0.6057, 0.7588, 0.8184], ["O", 0.3208, 0.7044, 0.0067], ["Si", 0.8993, 0.3989, 0.5606], ["O", 0.5925, 0.4329, 0.1821], ["O", 0.6779, 0.577, 0.7027], ["Si", 0.731, 0.4482, 0.1866], ["O", 0.9645, 0.2254, 0.0384], ["O", 0.2953, 0.947, 0.2389]]}, "run_times": ["r²SCAN and HSE06 on the channel's crystal in our DFT code (8 atoms): 52 s on 16 vCPUs (AMD EPYC).", "melt, quench and vibrations of the glass with PET-MAD, 6 runs (116 atoms): 2,317 to 2,415 s each on 4 vCPUs (AMD EPYC).", "r²SCAN relaxation of the glass in our DFT code, 6 runs (116 atoms): 118 to 211 s each on 16 vCPUs (AMD EPYC, Intel Xeon).", "levels of the glass in our DFT code, once with HSE06 and twice with dielectric-dependent PBE0, 6 runs (116 atoms): 167 to 314 s each on 16 vCPUs (AMD EPYC, Intel Xeon).", "melt and quench of the insulator on the channel with PET-MAD, 10 runs (281 atoms): 688 to 1,924 s each on 16 vCPUs (AMD EPYC, Intel Xeon).", "r²SCAN relaxation of the stack in our DFT code, 10 runs (281 atoms): 250 to 526 s each on 16 vCPUs (AMD EPYC, Intel Xeon)."]}